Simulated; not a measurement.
{"formula": "NiRh", "space_group": "C2", "property": "magnetic ground state among collinear orders", "method": {"name": "r²SCAN", "program": "dft", "known_error": "On metals of V to Ni other than oxides and halides in our tests, it told rightly whether a magnet has a net moment or is an antiferromagnet in 82 of 96, made strong magnets' net moments 14% too large on average, and gave moments to 13 of 22 that have no magnetic order. Its competing phases and elements may have used any of our builds. Put on one zero, their energies agreed within 0.13 meV per atom in nine of ten, but about one magnetic run in fifty ended in another state."}, "notes": ["The moments are spins alone, and a site's is that within a sphere whose radius is about 0.4 of its atom's shortest bond.", "A label such as Ni1 counts that element's sites, in the structure's order.", "Moments that are too large can reverse the polarisation's sign, as they do in iron.", "In our tests r²SCAN made most magnetic metals' net moments too large, a few by over half. A weak moment can be several times too large, and even a large one may not be real."], "caution": "Some of these results are doubtful; see the notes after them.", "structure": {"cell": {"a": 4.495, "b": 7.789, "c": 4.5, "beta": 109}, "sites": [["Ni", "2a", 0, 0, 0], ["Ni", "2a", 0, 0.3343, 0], ["Ni", "2b", 0, 0.4982, 0.5], ["Rh", "2a", 0, 0.6605, 0], ["Rh", "2b", 0, 0.1678, 0.5], ["Rh", "2b", 0, 0.8357, 0.5]], "relaxed_in": "r²SCAN", "starting_structure": "a calculated one from the Alexandria database"}, "values": {"magnetic_order": "ferromagnetic", "kind_of_order_is_decided_in_this_method": true, "net_moment_μB_per_formula_unit": 1.62, "magnetisation_T": 0.76, "site_moments_μB": {"Ni1": 0.99, "Ni2": 1.01, "Ni3": 0.84, "Rh1": 0.9, "Rh2": 0.73, "Rh3": 0.67}, "spin_polarisation_at_fermi_level_percent": -16, "list_of_orders": [{"order": "parallel spins", "energy_meV_per_magnetic_atom": 0}, {"order": "no moments", "energy_meV_per_magnetic_atom": 63}]}, "ground_state": {"method": "r²SCAN", "program": "dft", "energy_above_hull_meV_per_atom": 27}, "notes_on_the_results": {"notes": ["By their coarse meshes of k-points, the list's energies can be several meV off.", "The polarisation is averaged over about 0.1 eV, and is negative since it favours the minority spin.", "This is the lowest state found from 13 collinear starts. The list's distances and energies, per Ni or Rh atom, are from rougher runs with fewer k-points, on the structure relaxed from parallel spins. With the two compared states relaxed and with the full k-points, the best other state lies 60 meV per Ni or Rh atom higher.", "The ground state leaves out spin–orbit coupling, which is strong on Rh, and can change or remove the moments, and with them the order and any gap."]}}